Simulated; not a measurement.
{"material": "amorphous Sc₀.₇Hf₀.₃O₁.₄₁N₀.₁₆ on GaN", "family": "amorphous insulators on GaN and silicon carbide", "design": {"channel": "GaN", "host": "Sc", "guest": "Hf", "share": 0.3, "nitrogen": 0.1}, "what": "one cell of amorphous Sc₀.₇Hf₀.₃O₁.₄₁N₀.₁₆", "formula": "Hf12Sc28N6O57", "method": "Quenched from the melt with the learned potential PET-MAD, which also gave the vibrations, and relaxed with its cell in r²SCAN (our DFT code). The gap with vibrations is from one snapshot, so its difference from the gap at rest is noisy. A gap is at Γ. It passes over one filled level for every 20 anions, and up to as many empty ones that are spread over fewer than ten atoms. The optical permittivity is from r²SCAN in VASP.", "check_against_measurements": {"summary": "Barriers for holes were compared with 18 photoemission values from three groups, mostly of simple oxides on GaN. A change of insulator within one group's values was 0.63 eV off, against 1.03 eV for predicting no change, but among the metal oxides alone it was hardly better than predicting no change. Barriers for electrons failed the same check (1.6 eV off, no better than no change), and oxynitrides, the interface's own dipole and the other properties are unchecked.", "properties": {"barrier for holes": {"bar": "missed, with an error in a change of 0.63 eV, where 0.5 was allowed and predicting no change gives 1.03", "least_change_taken_as_resolved": "0.65 eV"}}, "failed": {"barrier for electrons": "an error in a change of 1.63 eV, against a bar of 0.50 and 1.60 for predicting no change"}}, "known_limit": "Against 12 measured cases on GaN and SiC, ten of this method's conduction edges were within about 0.8 eV, as often high as low. MgO's was about 3 eV too low, and that of an oxide of Al and Ti 1.5 eV too high. So a change in the barrier for electrons between insulators was no better than predicting none.", "caveats": ["By our own rule, a cell is partly crystallised if its cations' strongest Bragg peak is over half a perfect crystal's. Glassy ones have 0.15 to 0.4 of it, and some lie between.", "The hybrid's gaps of these glasses can miss those of real films by about 2 eV either way. Silica's is 9.9 eV against a measured 8.9 (Afanas'ev and Stesmans, 2000), and MgO's barriers on GaN are 2.3 eV for holes and 0.1 for electrons, against a measured 1.2 and 2.8 (Supardan and colleagues, 2019)."], "quench_ps": 13.8, "partly_crystallised": false, "gap_ev": {"r2scan": 3.665, "hse06": 4.607, "dielectric_dependent_pbe0": 5.106, "dielectric_dependent_pbe0_with_vibrations": 4.786}, "cations": {"Hf": {"anions_around": 6.0, "median_bond_angstrom": 2.112}, "Sc": {"anions_around": 5.786, "median_bond_angstrom": 2.115}}, "largest_force_left_ev_angstrom": 0.03, "structure_from_learned_potential": {"lattice_angstrom": [[10.91, 0.0, 0.0], [0.0, 10.91, 0.0], [0.0, 0.0, 10.91]], "sites_fractional": [["O", 0.1507, 0.8025, 0.3724], ["Hf", 0.6046, 0.9286, 0.9101], ["Sc", 0.8569, 0.906, 0.7104], ["O", 0.6698, 0.8188, 0.3514], ["Hf", 0.8372, 0.7196, 0.9244], ["O", 0.4478, 0.9427, 0.7676], ["O", 0.1152, 0.9958, 0.9653], ["Hf", 0.8198, 0.3626, 0.0036], ["O", 0.259, 0.6115, 0.2286], ["O", 0.985, 0.7991, 0.8307], ["Sc", 0.6305, 0.5882, 0.0562], ["O", 0.6721, 0.9182, 0.7094], ["O", 0.4599, 0.6031, 0.0047], ["O", 0.2798, 0.1429, 0.782], ["Sc", 0.3177, 0.9969, 0.8951], ["Sc", 0.9315, 0.0435, 0.9687], ["O", 0.826, 0.8737, 0.5203], ["N", 0.6693, 0.3779, 0.1074], ["Sc", 0.9023, 0.2128, 0.6817], ["O", 0.2192, 0.8733, 0.8007], ["O", 0.9999, 0.535, 0.7878], ["Sc", 0.7722, 0.8723, 0.1993], ["O", 0.1904, 0.8287, 0.1217], ["Sc", 0.491, 0.5198, 0.5923], ["O", 0.9527, 0.061, 0.7784], ["O", 0.4571, 0.6588, 0.7264], ["O", 0.5647, 0.3372, 0.4248], ["O", 0.6289, 0.4359, 0.6932], ["O", 0.8527, 0.3755, 0.5929], ["O", 0.6377, 0.7461, 0.8929], ["Sc", 0.6925, 0.9935, 0.4725], ["Sc", 0.4166, 0.0832, 0.6309], ["Sc", 0.1247, 0.7993, 0.9483], ["N", 0.8135, 0.6889, 0.7233], ["O", 0.0792, 0.1826, 0.1311], ["O", 0.9583, 0.6278, 0.5178], ["O", 0.4265, 0.8835, 0.0005], ["Sc", 0.9525, 0.4481, 0.4415], ["O", 0.2049, 0.6747, 0.6402], ["Sc", 0.1359, 0.2146, 0.433], ["Sc", 0.81, 0.4905, 0.7402], ["O", 0.0592, 0.0472, 0.3489], ["O", 0.6259, 0.6495, 0.5258], ["O", 0.4251, 0.8026, 0.511], ["O", 0.3631, 0.4383, 0.6858], ["Sc", 0.6754, 0.2913, 0.5636], ["Hf", 0.2434, 0.4994, 0.3799], ["O", 0.2581, 0.3299, 0.3125], ["Sc", 0.2286, 0.32, 0.6648], ["Sc", 0.0957, 0.3587, 0.1934], ["Hf", 0.4509, 0.9842, 0.1605], ["O", 0.4059, 0.5603, 0.4353], ["Sc", 0.998, 0.8859, 0.4307], ["Sc", 0.0784, 0.6981, 0.2289], ["N", 0.9818, 0.286, 0.3408], ["Sc", 0.7969, 0.6916, 0.4411], ["O", 0.9151, 0.7724, 0.3061], ["O", 0.2972, 0.0481, 0.2891], ["Sc", 0.3785, 0.5356, 0.8553], ["Sc", 0.6478, 0.1604, 0.1031], ["O", 0.5839, 0.1301, 0.9258], ["N", 0.7894, 0.299, 0.8297], ["O", 0.9809, 0.4214, 0.0607], ["O", 0.0105, 0.6684, 0.0297], ["Sc", 0.6367, 0.7387, 0.7006], ["Hf", 0.1561, 0.0181, 0.1549], ["O", 0.7733, 0.0519, 0.3156], ["O", 0.2187, 0.4061, 0.0597], ["Hf", 0.0258, 0.6855, 0.6744], ["O", 0.7587, 0.7205, 0.0971], ["Sc", 0.4275, 0.204, 0.3737], ["Hf", 0.5171, 0.7128, 0.3696], ["Sc", 0.6508, 0.4354, 0.2875], ["Hf", 0.1, 0.5054, 0.9448], ["Hf", 0.591, 0.2875, 0.83], ["Sc", 0.3032, 0.8974, 0.4007], ["O", 0.3148, 0.212, 0.5272], ["O", 0.313, 0.095, 0.0561], ["O", 0.55, 0.2074, 0.6775], ["O", 0.0332, 0.8781, 0.6161], ["Hf", 0.9207, 0.137, 0.2505], ["O", 0.5077, 0.161, 0.2155], ["O", 0.2326, 0.6379, 0.9241], ["Sc", 0.3524, 0.7122, 0.1114], ["O", 0.7757, 0.5359, 0.9298], ["N", 0.4199, 0.8257, 0.2567], ["O", 0.142, 0.4098, 0.517], ["O", 0.9532, 0.9696, 0.1431], ["Hf", 0.3346, 0.7961, 0.6729], ["O", 0.2696, 0.9636, 0.5808], ["O", 0.0776, 0.1834, 0.6101], ["O", 0.8037, 0.9182, 0.9173], ["O", 0.7922, 0.5114, 0.3688], ["Sc", 0.1265, 0.0193, 0.699], ["O", 0.0668, 0.5223, 0.304], ["O", 0.1753, 0.3674, 0.8377], ["Sc", 0.2839, 0.2717, 0.9591], ["O", 0.7783, 0.1356, 0.5713], ["O", 0.5137, 0.0647, 0.4694], ["O", 0.4385, 0.3582, 0.909], ["O", 0.8383, 0.1801, 0.0762], ["O", 0.5711, 0.59, 0.2377], ["N", 0.6312, 0.97, 0.1025]]}, "structure_after_r2scan": {"lattice_angstrom": [[11.126, -0.05, 0.02], [-0.05, 10.703, -0.132], [0.02, -0.132, 10.889]], "sites_fractional": [["O", 0.1471, 0.7943, 0.3792], ["Hf", 0.6045, 0.9252, 0.9119], ["Sc", 0.853, 0.8996, 0.7129], ["O", 0.6699, 0.8215, 0.3517], ["Hf", 0.8404, 0.7189, 0.9279], ["O", 0.4439, 0.9437, 0.7616], ["O", 0.1191, 0.9998, 0.9637], ["Hf", 0.8225, 0.3629, 0.0042], ["O", 0.2506, 0.6091, 0.2264], ["O", 0.9874, 0.7996, 0.8345], ["Sc", 0.6265, 0.5908, 0.0492], ["O", 0.6699, 0.9092, 0.7178], ["O", 0.4558, 0.6002, 0.0002], ["O", 0.2781, 0.1476, 0.785], ["Sc", 0.3203, 0.9967, 0.8922], ["Sc", 0.9339, 0.042, 0.9689], ["O", 0.8254, 0.8756, 0.522], ["N", 0.6697, 0.3744, 0.1028], ["Sc", 0.9011, 0.2101, 0.6795], ["O", 0.2204, 0.8697, 0.7992], ["O", 0.0019, 0.5319, 0.7914], ["Sc", 0.7738, 0.873, 0.1991], ["O", 0.1893, 0.8337, 0.1258], ["Sc", 0.4969, 0.5092, 0.5771], ["O", 0.952, 0.0596, 0.7794], ["O", 0.4533, 0.6581, 0.7205], ["O", 0.5605, 0.3504, 0.4355], ["O", 0.6326, 0.4387, 0.6948], ["O", 0.8504, 0.3724, 0.5912], ["O", 0.6371, 0.7378, 0.8995], ["Sc", 0.6922, 0.9918, 0.4678], ["Sc", 0.4152, 0.0847, 0.6285], ["Sc", 0.1249, 0.803, 0.9503], ["N", 0.8145, 0.6896, 0.7271], ["O", 0.0748, 0.1826, 0.1314], ["O", 0.9522, 0.6288, 0.5217], ["O", 0.4274, 0.886, 0.9976], ["Sc", 0.9474, 0.447, 0.4415], ["O", 0.2045, 0.6687, 0.6318], ["Sc", 0.1358, 0.2164, 0.4345], ["Sc", 0.8123, 0.4885, 0.7409], ["O", 0.0624, 0.0431, 0.3451], ["O", 0.6237, 0.6513, 0.5229], ["O", 0.4219, 0.8089, 0.5052], ["O", 0.3714, 0.4322, 0.6725], ["Sc", 0.6735, 0.2877, 0.566], ["Hf", 0.2353, 0.5116, 0.3882], ["O", 0.2516, 0.3375, 0.3184], ["Sc", 0.2291, 0.3232, 0.6624], ["Sc", 0.0968, 0.362, 0.1948], ["Hf", 0.4525, 0.9843, 0.1599], ["O", 0.4032, 0.5644, 0.4293], ["Sc", 0.9981, 0.8843, 0.435], ["Sc", 0.0733, 0.6983, 0.2283], ["N", 0.9838, 0.2837, 0.3432], ["Sc", 0.7942, 0.6917, 0.441], ["O", 0.9137, 0.7727, 0.3087], ["O", 0.3001, 0.053, 0.2905], ["Sc", 0.3725, 0.5316, 0.8452], ["Sc", 0.6522, 0.1597, 0.1071], ["O", 0.5875, 0.1284, 0.9284], ["N", 0.7924, 0.2962, 0.8286], ["O", 0.9838, 0.4195, 0.0584], ["O", 0.0127, 0.6703, 0.0332], ["Sc", 0.6353, 0.7273, 0.7064], ["Hf", 0.1629, 0.0251, 0.153], ["O", 0.7736, 0.0551, 0.3138], ["O", 0.2157, 0.4025, 0.0604], ["Hf", 0.03, 0.6834, 0.6751], ["O", 0.7607, 0.7176, 0.0992], ["Sc", 0.4253, 0.2083, 0.3749], ["Hf", 0.5162, 0.7166, 0.3667], ["Sc", 0.6461, 0.4362, 0.2852], ["Hf", 0.103, 0.5084, 0.9473], ["Hf", 0.5965, 0.2876, 0.8346], ["Sc", 0.2969, 0.8961, 0.3972], ["O", 0.3135, 0.2107, 0.5265], ["O", 0.3155, 0.1005, 0.0561], ["O", 0.5516, 0.2048, 0.6823], ["O", 0.0309, 0.8738, 0.6195], ["Hf", 0.9241, 0.1329, 0.2495], ["O", 0.512, 0.166, 0.219], ["O", 0.2341, 0.6437, 0.9307], ["Sc", 0.3454, 0.7051, 0.1065], ["O", 0.7767, 0.5341, 0.9304], ["N", 0.4172, 0.8251, 0.2536], ["O", 0.1371, 0.4109, 0.521], ["O", 0.9511, 0.9634, 0.138], ["Hf", 0.3349, 0.7944, 0.667], ["O", 0.2645, 0.9634, 0.5797], ["O", 0.0787, 0.1823, 0.6133], ["O", 0.8026, 0.9156, 0.9197], ["O", 0.7893, 0.5078, 0.3671], ["Sc", 0.1253, 0.0184, 0.7038], ["O", 0.0618, 0.5246, 0.308], ["O", 0.2055, 0.3943, 0.8349], ["Sc", 0.2937, 0.2753, 0.9564], ["O", 0.7751, 0.1316, 0.5731], ["O", 0.5175, 0.0728, 0.4692], ["O", 0.4447, 0.3605, 0.9057], ["O", 0.8402, 0.1788, 0.0776], ["O", 0.5712, 0.5907, 0.2338], ["N", 0.6307, 0.9661, 0.1041]]}, "run_times": ["r²SCAN and HSE06 on the channel's crystal in our DFT code (4 atoms): 11 s on 16 vCPUs (Intel Xeon).", "melt, quench and vibrations of the glass with PET-MAD, 6 runs (103 atoms): 2,882 to 3,126 s each on 4 vCPUs (AMD EPYC).", "r²SCAN relaxation of the glass in our DFT code, 6 runs (103 atoms): 151 to 494 s each on 16 vCPUs (AMD EPYC, Intel Xeon).", "levels of the glass in our DFT code, once with HSE06 and twice with dielectric-dependent PBE0, 6 runs (103 atoms): 310 to 1,137 s each on 16 vCPUs (AMD EPYC, Intel Xeon).", "melt and quench of the insulator on the channel with PET-MAD, 10 runs (287 atoms): 1,203 to 3,699 s each on 16 vCPUs (AMD EPYC).", "r²SCAN relaxation of the stack in our DFT code, 10 runs (377 atoms): 446 to 960 s each on 16 vCPUs (AMD EPYC, Intel Xeon)."]}